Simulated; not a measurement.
{"material": "amorphous Sc₀.₈Si₀.₂O₁.₁₆N₀.₂₉ on GaN", "family": "amorphous insulators on GaN and silicon carbide", "design": {"channel": "GaN", "host": "Sc", "guest": "Si", "share": 0.2, "nitrogen": 0.2}, "what": "one periodic stack of amorphous Sc₀.₈Si₀.₂O₁.₁₆N₀.₂₉ and GaN(0001), with two interfaces", "formula": "Ga120Sc40H18N136O65Si10", "method": "Quenched from the melt with the learned potential PET-MAD, and partly relaxed in r²SCAN with the channel's inner planes held. The barriers use this stack's line-up, HSE06 edges for the channel, and dielectric-dependent PBE0 edges for the vibrating glass. The channel is two mirrored halves, whose backs are capped with hydrogen and face each other across a gap.", "check_against_measurements": {"summary": "Barriers for holes were compared with 18 photoemission values from three groups, mostly of simple oxides on GaN. A change of insulator within one group's values was 0.63 eV off, against 1.03 eV for predicting no change, but among the metal oxides alone it was hardly better than predicting no change. Barriers for electrons failed the same check (1.6 eV off, no better than no change), and oxynitrides, the interface's own dipole and the other properties are unchecked.", "properties": {"barrier for holes": {"bar": "missed, with an error in a change of 0.63 eV, where 0.5 was allowed and predicting no change gives 1.03", "least_change_taken_as_resolved": "0.65 eV"}}, "failed": {"barrier for electrons": "an error in a change of 1.63 eV, against a bar of 0.50 and 1.60 for predicting no change"}}, "known_limit": "Against 12 measured cases on GaN and SiC, ten of this method's conduction edges were within about 0.8 eV, as often high as low. MgO's was about 3 eV too low, and that of an oxide of Al and Ti 1.5 eV too high. So a change in the barrier for electrons between insulators was no better than predicting none.", "caveats": ["By our own rule, a cell is partly crystallised if its cations' strongest Bragg peak is over half a perfect crystal's. Glassy ones have 0.15 to 0.4 of it, and some lie between.", "The hybrid's gaps of these glasses can miss those of real films by about 2 eV either way. Silica's is 9.9 eV against a measured 8.9 (Afanas'ev and Stesmans, 2000), and MgO's barriers on GaN are 2.3 eV for holes and 0.1 for electrons, against a measured 1.2 and 2.8 (Supardan and colleagues, 2019)."], "quench_ps": 13.8, "partly_crystallised": false, "strongest_bragg_peak_of_the_cations": 0.175, "barriers_ev": {"electrons": 1.673, "holes": 0.021}, "r2scan_gap_at_one_k_point_ev": 1.527, "largest_force_left_ev_angstrom": 0.226, "structure_from_learned_potential": {"lattice_angstrom": [[9.567, 5.524, 0.0], [-9.567, 5.524, 0.0], [0.0, 0.0, 47.32]], "sites_fractional": [["Ga", 0.9831, 0.4851, 0.5919], ["Ga", 0.1502, 0.8132, 0.5975], ["Ga", 0.0028, 0.008, 0.5939], ["Ga", 0.1614, 0.3434, 0.5935], ["Ga", 0.3336, 0.6698, 0.5918], ["Ga", 0.3345, 0.1629, 0.5912], ["Ga", 0.4933, 0.494, 0.5967], ["Ga", 0.6679, 0.8387, 0.5906], ["Ga", 0.4979, 0.0025, 0.5886], ["Ga", 0.6865, 0.3379, 0.5935], ["Ga", 0.8284, 0.6721, 0.5951], ["Ga", 0.8313, 0.1877, 0.5925], ["N", 0.1597, 0.657, 0.5803], ["N", 0.3205, 0.9875, 0.5805], ["N", 0.1705, 0.1756, 0.581], ["N", 0.3351, 0.5025, 0.5803], ["N", 0.4997, 0.8347, 0.5776], ["N", 0.5073, 0.3332, 0.5817], ["N", 0.6585, 0.6651, 0.5809], ["N", 0.8352, 0.0114, 0.5811], ["N", 0.6601, 0.1656, 0.5764], ["N", 0.8328, 0.5141, 0.578], ["N", 0.9984, 0.8375, 0.5808], ["N", 0.0017, 0.333, 0.5759], ["Ga", 0.1653, 0.6655, 0.5387], ["Ga", 0.3302, 0.9972, 0.5383], ["Ga", 0.1666, 0.1683, 0.5387], ["Ga", 0.3339, 0.5001, 0.5386], ["Ga", 0.5, 0.833, 0.5369], ["Ga", 0.5025, 0.3343, 0.5391], ["Ga", 0.6657, 0.6651, 0.5389], ["Ga", 0.8345, 0.0028, 0.5386], ["Ga", 0.6668, 0.1674, 0.5365], ["Ga", 0.8332, 0.5021, 0.5377], ["Ga", 1.0, 0.8332, 0.5392], ["Ga", 0.0006, 0.3335, 0.5364], ["N", 0.0, 0.5, 0.5245], ["N", 0.1667, 0.8333, 0.5245], ["N", 0.0, 0.0, 0.5245], ["N", 0.1667, 0.3333, 0.5245], ["N", 0.3333, 0.6667, 0.5245], ["N", 0.3333, 0.1667, 0.5245], ["N", 0.5, 0.5, 0.5245], ["N", 0.6667, 0.8333, 0.5245], ["N", 0.5, 0.0, 0.5245], ["N", 0.6667, 0.3333, 0.5245], ["N", 0.8333, 0.6667, 0.5245], ["N", 0.8333, 0.1667, 0.5245], ["Ga", 0.0, 0.5, 0.4832], ["Ga", 0.1667, 0.8333, 0.4832], ["Ga", 0.0, 0.0, 0.4832], ["Ga", 0.1667, 0.3333, 0.4832], ["Ga", 0.3333, 0.6667, 0.4832], ["Ga", 0.3333, 0.1667, 0.4832], ["Ga", 0.5, 0.5, 0.4832], ["Ga", 0.6667, 0.8333, 0.4832], ["Ga", 0.5, 0.0, 0.4832], ["Ga", 0.6667, 0.3333, 0.4832], ["Ga", 0.8333, 0.6667, 0.4832], ["Ga", 0.8333, 0.1667, 0.4832], ["N", 0.1667, 0.6667, 0.4696], ["N", 0.3333, 1.0, 0.4696], ["N", 0.1667, 0.1667, 0.4696], ["N", 0.3333, 0.5, 0.4696], ["N", 0.5, 0.8333, 0.4696], ["N", 0.5, 0.3333, 0.4696], ["N", 0.6667, 0.6667, 0.4696], ["N", 0.8333, 1.0, 0.4696], ["N", 0.6667, 0.1667, 0.4696], ["N", 0.8333, 0.5, 0.4696], ["N", 0.0, 0.8333, 0.4696], ["N", 1.0, 0.3333, 0.4696], ["Ga", 0.1667, 0.6667, 0.4283], ["Ga", 0.3333, 1.0, 0.4283], ["Ga", 0.1667, 0.1667, 0.4283], ["Ga", 0.3333, 0.5, 0.4283], ["Ga", 0.5, 0.8333, 0.4283], ["Ga", 0.5, 0.3333, 0.4283], ["Ga", 0.6667, 0.6667, 0.4283], ["Ga", 0.8333, 1.0, 0.4283], ["Ga", 0.6667, 0.1667, 0.4283], ["Ga", 0.8333, 0.5, 0.4283], ["Ga", 0.0, 0.8333, 0.4283], ["Ga", 1.0, 0.3333, 0.4283], ["N", 0.0, 0.5, 0.4148], ["N", 0.1667, 0.8333, 0.4148], ["N", 0.0, 0.0, 0.4148], ["N", 0.1667, 0.3333, 0.4148], ["N", 0.3333, 0.6667, 0.4148], ["N", 0.3333, 0.1667, 0.4148], ["N", 0.5, 0.5, 0.4148], ["N", 0.6667, 0.8333, 0.4148], ["N", 0.5, 0.0, 0.4148], ["N", 0.6667, 0.3333, 0.4148], ["N", 0.8333, 0.6667, 0.4148], ["N", 0.8333, 0.1667, 0.4148], ["Ga", 0.0, 0.5, 0.3734], ["Ga", 0.1667, 0.8333, 0.3734], ["Ga", 0.0, 0.0, 0.3734], ["Ga", 0.1667, 0.3333, 0.3734], ["Ga", 0.3333, 0.6667, 0.3734], ["Ga", 0.3333, 0.1667, 0.3734], ["Ga", 0.5, 0.5, 0.3734], ["Ga", 0.6667, 0.8333, 0.3734], ["Ga", 0.5, 0.0, 0.3734], ["Ga", 0.6667, 0.3333, 0.3734], ["Ga", 0.8333, 0.6667, 0.3734], ["Ga", 0.8333, 0.1667, 0.3734], ["N", 0.1667, 0.6667, 0.3599], ["N", 0.3333, 1.0, 0.3599], ["N", 0.1667, 0.1667, 0.3599], ["N", 0.3333, 0.5, 0.3599], ["N", 0.5, 0.8333, 0.3599], ["N", 0.5, 0.3333, 0.3599], ["N", 0.6667, 0.6667, 0.3599], ["N", 0.8333, 1.0, 0.3599], ["N", 0.6667, 0.1667, 0.3599], ["N", 0.8333, 0.5, 0.3599], ["N", 0.0, 0.8333, 0.3599], ["N", 1.0, 0.3333, 0.3599], ["H", 0.3333, 1.0, 0.3383], ["H", 0.1667, 0.1667, 0.3383], ["H", 0.3333, 0.5, 0.3383], ["H", 0.5, 0.8333, 0.3383], ["H", 0.6667, 0.6667, 0.3383], ["H", 0.6667, 0.1667, 0.3383], ["H", 0.8333, 0.5, 0.3383], ["H", 0.0, 0.8333, 0.3383], ["H", 1.0, 0.3333, 0.3383], ["Ga", 0.0039, 0.4992, 0.0066], ["Ga", 0.1703, 0.8372, 0.001], ["Ga", 0.9974, 0.9957, 0.9991], ["Ga", 0.189, 0.3394, 0.9991], ["Ga", 0.3438, 0.6688, 0.9986], ["Ga", 0.3396, 0.165, 0.9975], ["Ga", 0.4808, 0.4838, 0.0001], ["Ga", 0.6678, 0.8313, 0.0038], ["Ga", 0.5029, 0.9979, 0.0007], ["Ga", 0.6705, 0.3312, 0.9993], ["Ga", 0.8296, 0.6596, 0.9996], ["Ga", 0.8385, 0.1637, 0.9998], ["N", 0.1727, 0.6684, 0.0118], ["N", 0.3367, 0.0005, 0.0143], ["N", 0.1682, 0.1616, 0.0113], ["N", 0.334, 0.5072, 0.0166], ["N", 0.5014, 0.8326, 0.015], ["N", 0.5036, 0.3308, 0.013], ["N", 0.6594, 0.6549, 0.0118], ["N", 0.8374, 0.9988, 0.0153], ["N", 0.6723, 0.1666, 0.0128], ["N", 0.8369, 0.4992, 0.0144], ["N", 0.9959, 0.8284, 0.0128], ["N", 0.0107, 0.3335, 0.0114], ["Ga", 0.1699, 0.6688, 0.0551], ["Ga", 0.3344, 0.0012, 0.055], ["Ga", 0.1671, 0.1654, 0.0539], ["Ga", 0.3336, 0.5015, 0.0562], ["Ga", 0.4994, 0.833, 0.0555], ["Ga", 0.5001, 0.3326, 0.0544], ["Ga", 0.6649, 0.664, 0.0545], ["Ga", 0.8346, 0.0002, 0.0557], ["Ga", 0.6672, 0.1665, 0.0545], ["Ga", 0.8322, 0.4999, 0.0558], ["Ga", 0.9992, 0.833, 0.0546], ["Ga", 0.0017, 0.3315, 0.0549], ["N", 0.0, 0.5, 0.0684], ["N", 0.1667, 0.8333, 0.0684], ["N", 0.0, 0.0, 0.0684], ["N", 0.1667, 0.3333, 0.0684], ["N", 0.3333, 0.6667, 0.0684], ["N", 0.3333, 0.1667, 0.0684], ["N", 0.5, 0.5, 0.0684], ["N", 0.6667, 0.8333, 0.0684], ["N", 0.5, 0.0, 0.0684], ["N", 0.6667, 0.3333, 0.0684], ["N", 0.8333, 0.6667, 0.0684], ["N", 0.8333, 0.1667, 0.0684], ["Ga", 0.0, 0.5, 0.1098], ["Ga", 0.1667, 0.8333, 0.1098], ["Ga", 0.0, 0.0, 0.1098], ["Ga", 0.1667, 0.3333, 0.1098], ["Ga", 0.3333, 0.6667, 0.1098], ["Ga", 0.3333, 0.1667, 0.1098], ["Ga", 0.5, 0.5, 0.1098], ["Ga", 0.6667, 0.8333, 0.1098], ["Ga", 0.5, 0.0, 0.1098], ["Ga", 0.6667, 0.3333, 0.1098], ["Ga", 0.8333, 0.6667, 0.1098], ["Ga", 0.8333, 0.1667, 0.1098], ["N", 0.1667, 0.6667, 0.1233], ["N", 0.3333, 1.0, 0.1233], ["N", 0.1667, 0.1667, 0.1233], ["N", 0.3333, 0.5, 0.1233], ["N", 0.5, 0.8333, 0.1233], ["N", 0.5, 0.3333, 0.1233], ["N", 0.6667, 0.6667, 0.1233], ["N", 0.8333, 1.0, 0.1233], ["N", 0.6667, 0.1667, 0.1233], ["N", 0.8333, 0.5, 0.1233], ["N", 0.0, 0.8333, 0.1233], ["N", 1.0, 0.3333, 0.1233], ["Ga", 0.1667, 0.6667, 0.1647], ["Ga", 0.3333, 1.0, 0.1647], ["Ga", 0.1667, 0.1667, 0.1647], ["Ga", 0.3333, 0.5, 0.1647], ["Ga", 0.5, 0.8333, 0.1647], ["Ga", 0.5, 0.3333, 0.1647], ["Ga", 0.6667, 0.6667, 0.1647], ["Ga", 0.8333, 1.0, 0.1647], ["Ga", 0.6667, 0.1667, 0.1647], ["Ga", 0.8333, 0.5, 0.1647], ["Ga", 0.0, 0.8333, 0.1647], ["Ga", 1.0, 0.3333, 0.1647], ["N", 0.0, 0.5, 0.1782], ["N", 0.1667, 0.8333, 0.1782], ["N", 0.0, 0.0, 0.1782], ["N", 0.1667, 0.3333, 0.1782], ["N", 0.3333, 0.6667, 0.1782], ["N", 0.3333, 0.1667, 0.1782], ["N", 0.5, 0.5, 0.1782], ["N", 0.6667, 0.8333, 0.1782], ["N", 0.5, 0.0, 0.1782], ["N", 0.6667, 0.3333, 0.1782], ["N", 0.8333, 0.6667, 0.1782], ["N", 0.8333, 0.1667, 0.1782], ["Ga", 0.0, 0.5, 0.2195], ["Ga", 0.1667, 0.8333, 0.2195], ["Ga", 0.0, 0.0, 0.2195], ["Ga", 0.1667, 0.3333, 0.2195], ["Ga", 0.3333, 0.6667, 0.2195], ["Ga", 0.3333, 0.1667, 0.2195], ["Ga", 0.5, 0.5, 0.2195], ["Ga", 0.6667, 0.8333, 0.2195], ["Ga", 0.5, 0.0, 0.2195], ["Ga", 0.6667, 0.3333, 0.2195], ["Ga", 0.8333, 0.6667, 0.2195], ["Ga", 0.8333, 0.1667, 0.2195], ["N", 0.1667, 0.6667, 0.2331], ["N", 0.3333, 1.0, 0.2331], ["N", 0.1667, 0.1667, 0.2331], ["N", 0.3333, 0.5, 0.2331], ["N", 0.5, 0.8333, 0.2331], ["N", 0.5, 0.3333, 0.2331], ["N", 0.6667, 0.6667, 0.2331], ["N", 0.8333, 1.0, 0.2331], ["N", 0.6667, 0.1667, 0.2331], ["N", 0.8333, 0.5, 0.2331], ["N", 0.0, 0.8333, 0.2331], ["N", 1.0, 0.3333, 0.2331], ["H", 0.3333, 1.0, 0.2546], ["H", 0.1667, 0.1667, 0.2546], ["H", 0.3333, 0.5, 0.2546], ["H", 0.5, 0.8333, 0.2546], ["H", 0.6667, 0.6667, 0.2546], ["H", 0.6667, 0.1667, 0.2546], ["H", 0.8333, 0.5, 0.2546], ["H", 0.0, 0.8333, 0.2546], ["H", 1.0, 0.3333, 0.2546], ["O", 0.1523, 0.987, 0.7855], ["Sc", 0.1644, 0.0331, 0.6593], ["Sc", 0.2459, 0.9184, 0.7195], ["O", 0.3808, 0.7319, 0.6301], ["Sc", 0.2507, 0.4205, 0.6617], ["Sc", 0.7215, 0.802, 0.8889], ["O", 0.0699, 0.3734, 0.6871], ["N", 0.8944, 0.5496, 0.6755], ["O", 0.4009, 0.8153, 0.8567], ["Sc", 0.5285, 0.84, 0.9378], ["Sc", 0.7066, 0.8767, 0.8236], ["O", 0.1878, 0.7171, 0.7061], ["O", 0.9538, 0.9623, 0.9586], ["O", 0.4939, 0.8906, 0.6729], ["O", 0.5348, 0.2148, 0.9055], ["O", 0.2833, 0.3186, 0.7957], ["O", 0.8158, 0.1809, 0.7376], ["Si", 0.5271, 0.8692, 0.6404], ["O", 0.8312, 0.6398, 0.9591], ["Sc", 0.1367, 0.8608, 0.8222], ["Sc", 0.3409, 0.98, 0.9391], ["O", 0.5407, 0.6978, 0.9118], ["Sc", 0.9775, 0.4143, 0.8385], ["Sc", 0.4943, 0.0844, 0.6678], ["O", 0.4864, 0.9665, 0.9627], ["O", 0.6852, 0.7251, 0.6827], ["N", 0.835, 0.3377, 0.6182], ["Si", 0.9085, 0.1521, 0.8684], ["Si", 0.4486, 0.3445, 0.7904], ["O", 0.238, 0.3834, 0.7336], ["Sc", 0.2695, 0.751, 0.6663], ["O", 0.5964, 0.1568, 0.8517], ["O", 0.367, 0.955, 0.7575], ["N", 0.1568, 0.536, 0.8658], ["Sc", 0.2994, 0.6422, 0.8315], ["N", 0.5302, 0.1502, 0.7072], ["Sc", 0.1263, 0.6582, 0.7775], ["O", 0.6864, 0.8626, 0.9657], ["O", 0.7201, 0.3656, 0.9622], ["O", 0.297, 0.6368, 0.76], ["Sc", 0.6066, 0.1616, 0.8074], ["O", 0.3164, 0.5989, 0.6818], ["Si", 0.9602, 0.7007, 0.6546], ["Si", 0.6464, 0.5065, 0.7381], ["Sc", 0.0014, 0.811, 0.9382], ["O", 0.2321, 0.0453, 0.9117], ["O", 0.0275, 0.1461, 0.8875], ["Sc", 0.6451, 0.5568, 0.6624], ["O", 0.3855, 0.6651, 0.9604], ["O", 0.5366, 0.0119, 0.6275], ["N", 0.6387, 0.9898, 0.7994], ["O", 0.731, 0.6772, 0.7446], ["O", 0.5653, 0.4648, 0.9406], ["O", 0.5662, 0.3122, 0.6588], ["O", 0.1703, 0.8611, 0.9628], ["Sc", 0.2166, 0.5454, 0.7185], ["Sc", 0.3621, 0.3044, 0.7214], ["O", 0.0789, 0.7043, 0.9146], ["Sc", 0.5878, 0.0713, 0.7379], ["O", 0.7645, 0.9963, 0.8621], ["O", 0.8848, 0.9478, 0.8009], ["O", 0.7825, 0.4898, 0.9109], ["O", 0.5765, 0.4616, 0.705], ["Sc", 0.089, 0.1258, 0.808], ["Sc", 0.9382, 0.8263, 0.7684], ["O", 0.6629, 0.8584, 0.6315], ["N", 0.91, 0.8185, 0.8996], ["O", 0.4999, 0.6922, 0.8091], ["Sc", 0.7041, 0.315, 0.8821], ["Si", 0.5323, 0.5822, 0.8307], ["N", 0.499, 0.4053, 0.7568], ["Si", 0.3128, 0.0651, 0.7708], ["O", 0.4139, 0.8908, 0.9089], ["Sc", 0.1881, 0.4049, 0.7738], ["O", 0.1258, 0.3929, 0.6298], ["Sc", 0.9441, 0.4008, 0.6551], ["N", 0.4213, 0.1764, 0.7953], ["Sc", 0.786, 0.5369, 0.8178], ["Sc", 0.0869, 0.993, 0.8821], ["O", 0.9973, 0.8413, 0.6759], ["Sc", 0.8362, 0.355, 0.7614], ["Sc", 0.9072, 0.1912, 0.7008], ["O", 0.1239, 0.5052, 0.8057], ["O", 0.3322, 0.388, 0.9705], ["Sc", 0.4651, 0.8168, 0.7782], ["N", 0.2858, 0.2479, 0.6766], ["O", 0.7921, 0.2483, 0.6783], ["O", 0.2879, 0.9586, 0.6772], ["O", 0.1161, 0.7986, 0.863], ["N", 0.1124, 0.7436, 0.6366], ["O", 0.3399, 0.1478, 0.6314], ["N", 0.4512, 0.4544, 0.6372], ["Sc", 0.9318, 0.6549, 0.8848], ["O", 0.0119, 0.0163, 0.6335], ["O", 0.8128, 0.3693, 0.8061], ["Sc", 0.5446, 0.9865, 0.8728], ["O", 0.1216, 0.0309, 0.8407], ["O", 0.8427, 0.4917, 0.8555], ["O", 0.3158, 0.3784, 0.9066], ["O", 0.3781, 0.1571, 0.9601], ["O", 0.0114, 0.2393, 0.8407], ["O", 0.8564, 0.261, 0.8775], ["Sc", 0.213, 0.3856, 0.8722], ["Sc", 0.8335, 0.8756, 0.6569], ["N", 0.7763, 0.4636, 0.7352], ["O", 0.8659, 0.1437, 0.9624], ["Si", 0.8242, 0.9925, 0.9495], ["O", 0.0636, 0.7873, 0.743], ["N", 0.9684, 0.6993, 0.8005], ["O", 0.0344, 0.501, 0.7449], ["N", 0.8177, 0.6835, 0.6354], ["O", 0.6408, 0.2103, 0.7669], ["O", 0.842, 0.9985, 0.6891], ["O", 0.8886, 0.951, 0.7448], ["O", 0.7491, 0.9663, 0.9188], ["Si", 0.4116, 0.2947, 0.6507], ["Sc", 0.232, 0.7351, 0.8862], ["O", 0.3752, 0.5057, 0.8463], ["Sc", 0.9692, 0.6136, 0.7174], ["Sc", 0.725, 0.8355, 0.7193], ["Sc", 0.6902, 0.3448, 0.6964], ["O", 0.0103, 0.2231, 0.7811], ["O", 0.2733, 0.7904, 0.8054], ["Si", 0.7227, 0.486, 0.9425], ["Sc", 0.4211, 0.5279, 0.9355], ["Sc", 0.8248, 0.0519, 0.7702], ["O", 0.2748, 0.1081, 0.7396], ["Sc", 0.3954, 0.2516, 0.9227], ["N", 0.5659, 0.4653, 0.8141], ["N", 0.6732, 0.7018, 0.8494], ["O", 0.6001, 0.8867, 0.7435]]}, "structure_after_r2scan": {"lattice_angstrom": [[9.567, 5.524, 0.0], [-9.567, 5.524, 0.0], [0.0, 0.0, 47.32]], "sites_fractional": [["Ga", 0.9822, 0.4838, 0.5928], ["Ga", 0.1448, 0.808, 0.5979], ["Ga", 0.9999, 0.0059, 0.5941], ["Ga", 0.1597, 0.3414, 0.5933], ["Ga", 0.3311, 0.6678, 0.592], ["Ga", 0.3317, 0.1613, 0.5916], ["Ga", 0.4906, 0.4921, 0.5972], ["Ga", 0.6648, 0.837, 0.591], ["Ga", 0.4957, 0.0012, 0.589], ["Ga", 0.6845, 0.3359, 0.5934], ["Ga", 0.8248, 0.6705, 0.5953], ["Ga", 0.8298, 0.186, 0.5927], ["N", 0.1581, 0.6556, 0.5803], ["N", 0.3184, 0.9861, 0.5808], ["N", 0.1681, 0.1734, 0.5809], ["N", 0.3334, 0.5013, 0.5803], ["N", 0.4976, 0.8336, 0.5779], ["N", 0.5049, 0.3314, 0.5819], ["N", 0.6558, 0.664, 0.5809], ["N", 0.8326, 0.0092, 0.5813], ["N", 0.6583, 0.1637, 0.5765], ["N", 0.8318, 0.5128, 0.5783], ["N", 0.9961, 0.8357, 0.581], ["N", 0.9995, 0.3319, 0.576], ["Ga", 0.1649, 0.6653, 0.5389], ["Ga", 0.3297, 0.9968, 0.5387], ["Ga", 0.1662, 0.1681, 0.5388], ["Ga", 0.3339, 0.5, 0.5388], ["Ga", 0.4999, 0.833, 0.5372], ["Ga", 0.5023, 0.3342, 0.5394], ["Ga", 0.6652, 0.6649, 0.5391], ["Ga", 0.8341, 0.0026, 0.5389], ["Ga", 0.6665, 0.1671, 0.5367], ["Ga", 0.8334, 0.5022, 0.538], ["Ga", 0.9998, 0.833, 0.5394], ["Ga", 0.0004, 0.3335, 0.5366], ["N", 0.0, 0.5, 0.5245], ["N", 0.1667, 0.8333, 0.5245], ["N", 0.0, 0.0, 0.5245], ["N", 0.1667, 0.3333, 0.5245], ["N", 0.3333, 0.6667, 0.5245], ["N", 0.3333, 0.1667, 0.5245], ["N", 0.5, 0.5, 0.5245], ["N", 0.6667, 0.8333, 0.5245], ["N", 0.5, 0.0, 0.5245], ["N", 0.6667, 0.3333, 0.5245], ["N", 0.8333, 0.6667, 0.5245], ["N", 0.8333, 0.1667, 0.5245], ["Ga", 0.0, 0.5, 0.4832], ["Ga", 0.1667, 0.8333, 0.4832], ["Ga", 0.0, 0.0, 0.4832], ["Ga", 0.1667, 0.3333, 0.4832], ["Ga", 0.3333, 0.6667, 0.4832], ["Ga", 0.3333, 0.1667, 0.4832], ["Ga", 0.5, 0.5, 0.4832], ["Ga", 0.6667, 0.8333, 0.4832], ["Ga", 0.5, 0.0, 0.4832], ["Ga", 0.6667, 0.3333, 0.4832], ["Ga", 0.8333, 0.6667, 0.4832], ["Ga", 0.8333, 0.1667, 0.4832], ["N", 0.1667, 0.6667, 0.4696], ["N", 0.3333, 1.0, 0.4696], ["N", 0.1667, 0.1667, 0.4696], ["N", 0.3333, 0.5, 0.4696], ["N", 0.5, 0.8333, 0.4696], ["N", 0.5, 0.3333, 0.4696], ["N", 0.6667, 0.6667, 0.4696], ["N", 0.8333, 1.0, 0.4696], ["N", 0.6667, 0.1667, 0.4696], ["N", 0.8333, 0.5, 0.4696], ["N", 0.0, 0.8333, 0.4696], ["N", 1.0, 0.3333, 0.4696], ["Ga", 0.1667, 0.6667, 0.4283], ["Ga", 0.3333, 1.0, 0.4283], ["Ga", 0.1667, 0.1667, 0.4283], ["Ga", 0.3333, 0.5, 0.4283], ["Ga", 0.5, 0.8333, 0.4283], ["Ga", 0.5, 0.3333, 0.4283], ["Ga", 0.6667, 0.6667, 0.4283], ["Ga", 0.8333, 1.0, 0.4283], ["Ga", 0.6667, 0.1667, 0.4283], ["Ga", 0.8333, 0.5, 0.4283], ["Ga", 0.0, 0.8333, 0.4283], ["Ga", 1.0, 0.3333, 0.4283], ["N", 0.0, 0.5, 0.4148], ["N", 0.1667, 0.8333, 0.4148], ["N", 0.0, 0.0, 0.4148], ["N", 0.1667, 0.3333, 0.4148], ["N", 0.3333, 0.6667, 0.4148], ["N", 0.3333, 0.1667, 0.4148], ["N", 0.5, 0.5, 0.4148], ["N", 0.6667, 0.8333, 0.4148], ["N", 0.5, 0.0, 0.4148], ["N", 0.6667, 0.3333, 0.4148], ["N", 0.8333, 0.6667, 0.4148], ["N", 0.8333, 0.1667, 0.4148], ["Ga", 0.0, 0.5, 0.3734], ["Ga", 0.1667, 0.8333, 0.3734], ["Ga", 0.0, 0.0, 0.3734], ["Ga", 0.1667, 0.3333, 0.3734], ["Ga", 0.3333, 0.6667, 0.3734], ["Ga", 0.3333, 0.1667, 0.3734], ["Ga", 0.5, 0.5, 0.3734], ["Ga", 0.6667, 0.8333, 0.3734], ["Ga", 0.5, 0.0, 0.3734], ["Ga", 0.6667, 0.3333, 0.3734], ["Ga", 0.8333, 0.6667, 0.3734], ["Ga", 0.8333, 0.1667, 0.3734], ["N", 0.1667, 0.6667, 0.3599], ["N", 0.3333, 1.0, 0.3599], ["N", 0.1667, 0.1667, 0.3599], ["N", 0.3333, 0.5, 0.3599], ["N", 0.5, 0.8333, 0.3599], ["N", 0.5, 0.3333, 0.3599], ["N", 0.6667, 0.6667, 0.3599], ["N", 0.8333, 1.0, 0.3599], ["N", 0.6667, 0.1667, 0.3599], ["N", 0.8333, 0.5, 0.3599], ["N", 0.0, 0.8333, 0.3599], ["N", 1.0, 0.3333, 0.3599], ["H", 0.3333, 1.0, 0.3383], ["H", 0.1667, 0.1667, 0.3383], ["H", 0.3333, 0.5, 0.3383], ["H", 0.5, 0.8333, 0.3383], ["H", 0.6667, 0.6667, 0.3383], ["H", 0.6667, 0.1667, 0.3383], ["H", 0.8333, 0.5, 0.3383], ["H", 0.0, 0.8333, 0.3383], ["H", 1.0, 0.3333, 0.3383], ["Ga", 0.0045, 0.5008, 0.0061], ["Ga", 0.1749, 0.8406, 0.9989], ["Ga", 0.997, 0.9978, 0.9992], ["Ga", 0.1827, 0.3347, 0.9962], ["Ga", 0.3421, 0.668, 0.9985], ["Ga", 0.3359, 0.1655, 0.9998], ["Ga", 0.5068, 0.4977, 0.9982], ["Ga", 0.6684, 0.8339, 0.0041], ["Ga", 0.5034, 0.0003, 0.0001], ["Ga", 0.6694, 0.3325, 0.9998], ["Ga", 0.8369, 0.667, 0.0], ["Ga", 0.838, 0.1652, 0.9995], ["N", 0.1733, 0.6696, 0.012], ["N", 0.3385, 0.0018, 0.0145], ["N", 0.1658, 0.1634, 0.0124], ["N", 0.3423, 0.5022, 0.0128], ["N", 0.5003, 0.8334, 0.0148], ["N", 0.5033, 0.3336, 0.0135], ["N", 0.6698, 0.6644, 0.0135], ["N", 0.8376, 0.0014, 0.0154], ["N", 0.6729, 0.1687, 0.0129], ["N", 0.8379, 0.5012, 0.0143], ["N", 0.0027, 0.8335, 0.0126], ["N", 0.0102, 0.3347, 0.0115], ["Ga", 0.1698, 0.6694, 0.0548], ["Ga", 0.3343, 0.0008, 0.0549], ["Ga", 0.1663, 0.1661, 0.0539], ["Ga", 0.3349, 0.5003, 0.054], ["Ga", 0.4992, 0.8335, 0.0553], ["Ga", 0.4999, 0.3335, 0.0545], ["Ga", 0.6663, 0.6652, 0.0548], ["Ga", 0.8347, 0.0005, 0.0556], ["Ga", 0.6671, 0.1666, 0.0544], ["Ga", 0.8324, 0.5002, 0.0556], ["Ga", 0.0004, 0.8339, 0.0543], ["Ga", 0.0019, 0.3315, 0.0545], ["N", 0.0, 0.5, 0.0684], ["N", 0.1667, 0.8333, 0.0684], ["N", 0.0, 0.0, 0.0684], ["N", 0.1667, 0.3333, 0.0684], ["N", 0.3333, 0.6667, 0.0684], ["N", 0.3333, 0.1667, 0.0684], ["N", 0.5, 0.5, 0.0684], ["N", 0.6667, 0.8333, 0.0684], ["N", 0.5, 0.0, 0.0684], ["N", 0.6667, 0.3333, 0.0684], ["N", 0.8333, 0.6667, 0.0684], ["N", 0.8333, 0.1667, 0.0684], ["Ga", 0.0, 0.5, 0.1098], ["Ga", 0.1667, 0.8333, 0.1098], ["Ga", 0.0, 0.0, 0.1098], ["Ga", 0.1667, 0.3333, 0.1098], ["Ga", 0.3333, 0.6667, 0.1098], ["Ga", 0.3333, 0.1667, 0.1098], ["Ga", 0.5, 0.5, 0.1098], ["Ga", 0.6667, 0.8333, 0.1098], ["Ga", 0.5, 0.0, 0.1098], ["Ga", 0.6667, 0.3333, 0.1098], ["Ga", 0.8333, 0.6667, 0.1098], ["Ga", 0.8333, 0.1667, 0.1098], ["N", 0.1667, 0.6667, 0.1233], ["N", 0.3333, 1.0, 0.1233], ["N", 0.1667, 0.1667, 0.1233], ["N", 0.3333, 0.5, 0.1233], ["N", 0.5, 0.8333, 0.1233], ["N", 0.5, 0.3333, 0.1233], ["N", 0.6667, 0.6667, 0.1233], ["N", 0.8333, 1.0, 0.1233], ["N", 0.6667, 0.1667, 0.1233], ["N", 0.8333, 0.5, 0.1233], ["N", 0.0, 0.8333, 0.1233], ["N", 1.0, 0.3333, 0.1233], ["Ga", 0.1667, 0.6667, 0.1647], ["Ga", 0.3333, 1.0, 0.1647], ["Ga", 0.1667, 0.1667, 0.1647], ["Ga", 0.3333, 0.5, 0.1647], ["Ga", 0.5, 0.8333, 0.1647], ["Ga", 0.5, 0.3333, 0.1647], ["Ga", 0.6667, 0.6667, 0.1647], ["Ga", 0.8333, 1.0, 0.1647], ["Ga", 0.6667, 0.1667, 0.1647], ["Ga", 0.8333, 0.5, 0.1647], ["Ga", 0.0, 0.8333, 0.1647], ["Ga", 1.0, 0.3333, 0.1647], ["N", 0.0, 0.5, 0.1782], ["N", 0.1667, 0.8333, 0.1782], ["N", 0.0, 0.0, 0.1782], ["N", 0.1667, 0.3333, 0.1782], ["N", 0.3333, 0.6667, 0.1782], ["N", 0.3333, 0.1667, 0.1782], ["N", 0.5, 0.5, 0.1782], ["N", 0.6667, 0.8333, 0.1782], ["N", 0.5, 0.0, 0.1782], ["N", 0.6667, 0.3333, 0.1782], ["N", 0.8333, 0.6667, 0.1782], ["N", 0.8333, 0.1667, 0.1782], ["Ga", 0.0, 0.5, 0.2195], ["Ga", 0.1667, 0.8333, 0.2195], ["Ga", 0.0, 0.0, 0.2195], ["Ga", 0.1667, 0.3333, 0.2195], ["Ga", 0.3333, 0.6667, 0.2195], ["Ga", 0.3333, 0.1667, 0.2195], ["Ga", 0.5, 0.5, 0.2195], ["Ga", 0.6667, 0.8333, 0.2195], ["Ga", 0.5, 0.0, 0.2195], ["Ga", 0.6667, 0.3333, 0.2195], ["Ga", 0.8333, 0.6667, 0.2195], ["Ga", 0.8333, 0.1667, 0.2195], ["N", 0.1667, 0.6667, 0.2331], ["N", 0.3333, 1.0, 0.2331], ["N", 0.1667, 0.1667, 0.2331], ["N", 0.3333, 0.5, 0.2331], ["N", 0.5, 0.8333, 0.2331], ["N", 0.5, 0.3333, 0.2331], ["N", 0.6667, 0.6667, 0.2331], ["N", 0.8333, 1.0, 0.2331], ["N", 0.6667, 0.1667, 0.2331], ["N", 0.8333, 0.5, 0.2331], ["N", 0.0, 0.8333, 0.2331], ["N", 1.0, 0.3333, 0.2331], ["H", 0.3333, 1.0, 0.2546], ["H", 0.1667, 0.1667, 0.2546], ["H", 0.3333, 0.5, 0.2546], ["H", 0.5, 0.8333, 0.2546], ["H", 0.6667, 0.6667, 0.2546], ["H", 0.6667, 0.1667, 0.2546], ["H", 0.8333, 0.5, 0.2546], ["H", 0.0, 0.8333, 0.2546], ["H", 1.0, 0.3333, 0.2546], ["O", 0.1249, 0.9676, 0.785], ["Sc", 0.156, 0.0314, 0.6596], ["Sc", 0.2214, 0.9055, 0.7192], ["O", 0.373, 0.729, 0.6302], ["Sc", 0.2371, 0.4143, 0.6626], ["Sc", 0.6943, 0.7852, 0.8892], ["O", 0.0518, 0.3677, 0.6868], ["N", 0.8709, 0.5451, 0.6761], ["O", 0.3771, 0.8107, 0.8572], ["Sc", 0.5191, 0.8445, 0.9376], ["Sc", 0.6796, 0.8643, 0.8244], ["O", 0.1647, 0.7061, 0.7057], ["O", 0.9471, 0.9647, 0.9594], ["O", 0.4843, 0.8838, 0.6734], ["O", 0.4604, 0.2056, 0.9108], ["O", 0.2521, 0.3021, 0.7944], ["O", 0.7927, 0.1736, 0.7393], ["Si", 0.5191, 0.8654, 0.641], ["O", 0.8312, 0.6501, 0.9603], ["Sc", 0.1067, 0.847, 0.8234], ["Sc", 0.3618, 0.0178, 0.9371], ["O", 0.5148, 0.6927, 0.9121], ["Sc", 0.9459, 0.4246, 0.8375], ["Sc", 0.4826, 0.0765, 0.6687], ["O", 0.4931, 0.9867, 0.9618], ["O", 0.6821, 0.7209, 0.6837], ["N", 0.8312, 0.334, 0.6183], ["Si", 0.8531, 0.1373, 0.876], ["Si", 0.4182, 0.33, 0.7906], ["O", 0.2086, 0.369, 0.7344], ["Sc", 0.2579, 0.744, 0.6668], ["O", 0.5514, 0.1532, 0.8543], ["O", 0.3425, 0.9413, 0.7575], ["N", 0.1285, 0.5417, 0.8661], ["Sc", 0.2738, 0.6398, 0.8325], ["N", 0.5091, 0.1374, 0.7084], ["Sc", 0.1011, 0.651, 0.7776], ["O", 0.6761, 0.8609, 0.9661], ["O", 0.6936, 0.3703, 0.9624], ["O", 0.2726, 0.6289, 0.7604], ["Sc", 0.5787, 0.1575, 0.8093], ["O", 0.3008, 0.5924, 0.6829], ["Si", 0.9484, 0.6964, 0.655], ["Si", 0.6232, 0.4966, 0.7393], ["Sc", 0.0125, 0.8276, 0.9373], ["O", 0.1721, 0.0191, 0.9156], ["O", 0.9882, 0.1335, 0.8894], ["Sc", 0.6439, 0.5521, 0.6635], ["O", 0.3705, 0.6704, 0.96], ["O", 0.5297, 0.0087, 0.628], ["N", 0.6111, 0.9814, 0.8014], ["O", 0.7079, 0.6676, 0.7456], ["O", 0.552, 0.5066, 0.9573], ["O", 0.5531, 0.3025, 0.6604], ["O", 0.1817, 0.8671, 0.9611], ["Sc", 0.1962, 0.5372, 0.7195], ["Sc", 0.3375, 0.2943, 0.7226], ["O", 0.0503, 0.6876, 0.9156], ["Sc", 0.5649, 0.0612, 0.7399], ["O", 0.73, 0.9771, 0.8633], ["O", 0.8533, 0.9286, 0.8005], ["O", 0.7161, 0.4924, 0.9133], ["O", 0.5568, 0.4533, 0.706], ["Sc", 0.0684, 0.1038, 0.8046], ["Sc", 0.9046, 0.8066, 0.7688], ["O", 0.656, 0.8561, 0.6318], ["N", 0.8838, 0.8076, 0.9], ["O", 0.4726, 0.6833, 0.81], ["Sc", 0.6389, 0.294, 0.8876], ["Si", 0.4975, 0.568, 0.8313], ["N", 0.4741, 0.393, 0.7572], ["Si", 0.2869, 0.0495, 0.7707], ["O", 0.4078, 0.9013, 0.9087], ["Sc", 0.1545, 0.392, 0.7746], ["O", 0.1245, 0.3889, 0.6293], ["Sc", 0.925, 0.398, 0.6568], ["N", 0.3904, 0.1621, 0.7954], ["Sc", 0.747, 0.5315, 0.8221], ["Sc", 0.047, 0.9781, 0.8812], ["O", 0.9912, 0.8397, 0.6758], ["Sc", 0.8099, 0.3463, 0.764], ["Sc", 0.889, 0.1875, 0.7026], ["O", 0.0942, 0.4971, 0.8055], ["O", 0.2538, 0.3529, 0.9606], ["Sc", 0.44, 0.8076, 0.7792], ["N", 0.2745, 0.2437, 0.6769], ["O", 0.7738, 0.2441, 0.6798], ["O", 0.2751, 0.9489, 0.6769], ["O", 0.0881, 0.7975, 0.8649], ["N", 0.0965, 0.7259, 0.6366], ["O", 0.3299, 0.1458, 0.6317], ["N", 0.4484, 0.4519, 0.6376], ["Sc", 0.8994, 0.6387, 0.8878], ["O", 0.0037, 0.0127, 0.6336], ["O", 0.7762, 0.3643, 0.8081], ["Sc", 0.5317, 0.9842, 0.8721], ["O", 0.0861, 0.0203, 0.8398], ["O", 0.8017, 0.4717, 0.8594], ["O", 0.2865, 0.3829, 0.9049], ["O", 0.347, 0.1613, 0.962], ["O", 0.9439, 0.2524, 0.8506], ["O", 0.7513, 0.1885, 0.8907], ["Sc", 0.1696, 0.3808, 0.8722], ["Sc", 0.8246, 0.8744, 0.6579], ["N", 0.7539, 0.4547, 0.7367], ["O", 0.8528, 0.1408, 0.9619], ["Si", 0.8145, 0.989, 0.9498], ["O", 0.0386, 0.7713, 0.7439], ["N", 0.938, 0.6829, 0.8026], ["O", 0.0108, 0.487, 0.7454], ["N", 0.8099, 0.6837, 0.6352], ["O", 0.6156, 0.2015, 0.7686], ["O", 0.8247, 0.9956, 0.6899], ["O", 0.8697, 0.9428, 0.7454], ["O", 0.7373, 0.9559, 0.9193], ["Si", 0.403, 0.2922, 0.6515], ["Sc", 0.2096, 0.7386, 0.8868], ["O", 0.3379, 0.4936, 0.8459], ["Sc", 0.9464, 0.6001, 0.7185], ["Sc", 0.7073, 0.8302, 0.7199], ["Sc", 0.6662, 0.3322, 0.6987], ["O", 0.9802, 0.2089, 0.7839], ["O", 0.2447, 0.7819, 0.8059], ["Si", 0.6973, 0.5023, 0.947], ["Sc", 0.3891, 0.5266, 0.9361], ["Sc", 0.7957, 0.0373, 0.7713], ["O", 0.2496, 0.0941, 0.7396], ["Sc", 0.2911, 0.2254, 0.9275], ["N", 0.5297, 0.4506, 0.8146], ["N", 0.646, 0.6827, 0.8491], ["O", 0.5831, 0.8795, 0.7453]]}, "definitions": "The barrier for holes is the channel's valence edge less the insulator's, and that for electrons is the insulator's conduction edge less the channel's. By our own rule, the glass's valence edge passes over one filled level for every 20 anions, which in oxides usually puts it 0.2 to 0.7 eV under the highest, and with nitrogen can put it further. Its conduction edge passes over up to as many empty levels that are spread over fewer than ten atoms.", "run_times": ["r²SCAN and HSE06 on the channel's crystal (4 atoms): 11 s on 16 vCPUs (Intel Xeon).", "melt, quench and vibrations of the glass with PET-MAD, 6 runs (110 atoms): 986 to 1,568 s each on 4 vCPUs (AMD EPYC, Intel Xeon).", "r²SCAN relaxation of the glass in the DFT code, 6 runs (110 atoms): 119 to 1,119 s each on 16 vCPUs (AMD EPYC, Intel Xeon).", "levels of the glass in the DFT code, once with HSE06 and twice with dielectric-dependent PBE0, 6 runs (110 atoms): 229 to 395 s each on 16 vCPUs (AMD EPYC, Intel Xeon).", "melt and quench of the insulator on the channel with PET-MAD, 10 runs (299 atoms): 839 to 1,743 s each on 16 vCPUs (AMD EPYC, Intel Xeon).", "r²SCAN relaxation of the stack in the DFT code, 10 runs (389 atoms): 345 to 870 s each on 16 vCPUs (AMD EPYC, Intel Xeon)."]}